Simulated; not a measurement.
{"formula": "BaWF7", "space_group": "P2_1/c", "property": "band gap and magnetic moments under pressure", "method": {"name": "r²SCAN+U (U = 3 eV on W), from cells of slightly less and more volume with the shape and atoms relaxed, at 0 K", "program": "dft", "known_error": "In our tests of r²SCAN on nine mostly stiff crystals without moments, the gap's dE/d ln V was on average 1.0 eV from the measured one and its dE/dP 7 meV per GPa, though a soft crystal's error per GPa can be many times that, and those tests say nothing of a magnet's slopes."}, "notes": ["The slopes leave out spin–orbit coupling, which can change them.", "The remaining notes are on the crystal's structure and ground state.", "The gap in r²SCAN+U may be too narrow, but a U on Mo or W can also open a gap in a crystal that is really a metal.", "The magnetic orders were compared without spin–orbit coupling, which is strong on W, and can change which is lowest.", "r²SCAN+U can choose the wrong magnetic order, or give one to a crystal that really has none.", "A U can give moments to a compound with one d electron that really has none, as it does the metal SrVO₃, and VO₂, whose ions really pair."], "caution": "Some of these results are doubtful; see the notes after them.", "structure": {"cell": {"a": 5.453, "b": 9.917, "c": 10.248, "beta": 92.09}, "sites": [["Ba", "4e", 0.1938, 0.1718, 0.0079], ["W", "4e", 0.3316, 0.6034, 0.1854], ["F", "4e", 0.0535, 0.6953, 0.2434], ["F", "4e", 0.1084, 0.539, 0.6196], ["F", "4e", 0.179, 0.0566, 0.6248], ["F", "4e", 0.2686, 0.6976, 0.0225], ["F", "4e", 0.3802, 0.0328, 0.378], ["F", "4e", 0.3881, 0.541, 0.3627], ["F", "4e", 0.4679, 0.2447, 0.7612]], "relaxed_in": "r²SCAN+U (U = 3 eV on W)", "starting_structure": "a calculated one from the Materials Project"}, "values": {"gap_slope_with_pressure_meV_per_GPa": -12.7, "gap_slope_with_log_volume_eV": 0.31, "least_direct_gap_slope_with_log_volume_eV": 0.34, "log_moment_slope_with_log_volume": 0.03, "hydrostatic_bulk_modulus_GPa": 24.1}, "ground_state": {"method": "r²SCAN+U", "program": "dft", "energy_above_hull_meV_per_atom": 89, "band_gap_eV": 2.19, "band_gap_with_spin_orbit_eV": 2.15, "magnetic_order": "ferromagnetic", "kind_of_order_is_decided_in_this_method": false}, "notes_on_the_results": {"notes": ["With 2% less and more volume (steps of 0.02 in ln V), and the shape and atoms relaxed, in the same magnetic order, the pressure changes by +0.52 and −0.44 GPa, which is a bulk modulus of 24.1 GPa. Each 1% of volume changes a by 0.44%, b by 0.25% and c by 0.32%, and the angles too.", "The r²SCAN+U gap changes by −6 meV when squeezed and by +6 meV when stretched, so dE/d ln V is 0.31 eV and dE/dP is −12.7 meV per GPa.", "The least direct gap changes by −7 meV when squeezed and by +7 meV when stretched, so its dE/d ln V is 0.34 eV and its dE/dP is −14.1 meV per GPa.", "The integral of the spin density's size, which is 0.12 μB per atom, changes by −0.06% when squeezed and by +0.06% when stretched, so d ln m/d ln V is 0.03. The net moment doesn't change.", "A slope of under 1 eV in the volume is within the method's error, so even its sign is unsure.", "The remaining notes are on the crystal's structure and ground state.", "The crystal lies 89 meV per atom above another structure of this formula, one built by analogy with a form of SrTaF₇, in space group P2_1/m.", "The magnetic order is undecided, since the lowest states are too close to rank with confidence."]}, "run_times": {"this_property": ["r²SCAN+U relaxation in a fixed cell, 9 runs (36 atoms, 72 k-points, spin-polarised): from 54 s (1 step) to 5.5 min (10 steps) on 16 vCPUs, summing to 25 min.", "r²SCAN+U single point with band energies, 3 runs (36 atoms, 72 k-points, bands at 72 k-points, spin-polarised): 93 s to 2.0 min each on 16 vCPUs (Intel Xeon), summing to 5.6 min.", "Together these used 8.2 vCPU-hours."]}}